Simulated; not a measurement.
{"formula": "ScHfNiRh", "space_group": "F-43m", "property": "orbital make-up of the electronic states", "method": {"name": "r²SCAN, with Löwdin's projections of the states", "program": "our DFT code", "known_error": "In our tests on 61 crystals, our DFT code and VASP agreed within 0.05 eV on a centre and 1 point on a share nine times in ten, but another choice of orbitals often changes a share by 10 to 60% of itself, and typically moves a centre by 0.1 eV, or by 0.3 for an early metal's d and 0.7 for a metal's p."}, "notes": ["Our DFT code projects the states on free atoms' orbitals, made orthogonal by Löwdin's method, and our own script averages over energy, so counts and shares are approximate.", "A shell's centre is the mean energy of the middle 80% of its filled states, over all its element's atoms, and its marks are the means around their 10% and 90% points. Its count includes its share of the bonds, so a formally empty shell has one too.", "Energies are from the Fermi level, and states are counted down to −12 eV, or −17 for Sc 3d and Hf 5d. A shell may have gaps between its marks, so its centre is a mean and needn't be a level. Weight in a distant band can pull a mark far out, and the centre too.", "Densities of states are of both spins, and are converged to about 5%, except beside narrow peaks and in dips. Those at the Fermi level are averaged over about 0.1 eV, so beside a steep edge they take in its tail.", "The rest of the states lies in shells that aren't named, such as most elements' outer s, or in no orbital, as between the atoms. Most metals' empty p shells aren't projected on, so their neighbours' counts and shares take in part of that weight.", "The d shell of Sc is wide enough to take in part of the neighbours' states, so its weight in the filled states and at the Fermi level can be too high.", "These states are calculated without spin–orbit coupling, which would split Hf 5d."], "structure": {"cell": {"a": 6.402}, "sites": [["Sc", "4a", 0, 0, 0], ["Hf", "4b", 0.5, 0.5, 0.5], ["Ni", "4c", 0.25, 0.25, 0.25], ["Rh", "4d", 0.75, 0.75, 0.75]], "relaxed_in": "r²SCAN", "starting_structure": "a calculated one from the Alexandria database"}, "values": {"filled_shells": {"Sc 3d": {"electrons_per_atom": 1.8, "centre_eV": -2.68, "lower_mark_eV": -4.5, "upper_mark_eV": -0.5}, "Hf 5d": {"electrons_per_atom": 3.0, "centre_eV": -2.87, "lower_mark_eV": -4.5, "upper_mark_eV": -0.6}, "Ni 3d": {"electrons_per_atom": 8.9, "centre_eV": -2.15, "lower_mark_eV": -3.3, "upper_mark_eV": -1.1}, "Rh 4d": {"electrons_per_atom": 8.3, "centre_eV": -3.3, "lower_mark_eV": -4.3, "upper_mark_eV": -1.7}}, "states_at_the_fermi_level_per_eV_per_atom": 0.75, "mean_states_per_eV_per_atom_in_ranges_from_the_fermi_level": {"−1.5 to 0 eV": 0.53, "−0.3 to 0 eV": 0.73, "0 to 0.3 eV": 0.73, "0 to 1.5 eV": 0.96}, "shares_at_the_fermi_level_percent": {"Hf 5d": 28, "Ni 3d": 21, "Sc 3d": 18, "Rh 4d": 14, "the rest": 19}, "states_at_the_fermi_level_per_eV_per_atom_of_its_element": {"Sc 3d": 0.54, "Hf 5d": 0.83, "Ni 3d": 0.63, "Rh 4d": 0.42}}, "ground_state": {"method": "r²SCAN", "program": "our DFT code", "energy_above_hull_meV_per_atom": 97, "magnetic_order": "none"}, "notes_on_the_results": {"notes": ["Within 1.5 eV of the Fermi level the density of states, per eV and atom and averaged over about 0.1 eV, is highest (1.39) at the upper end of that range. Within 1.5 eV of the Fermi level it is lowest (0.27) at −1.05 eV."]}, "run_times": {"this_property": ["Our DFT code, r²SCAN single point with density of states (4 atoms, 10×10×10 k-mesh, 18×18×18 k-mesh for the density of states): 21 s on 4 vCPUs (AMD EPYC)."]}}